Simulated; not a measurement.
{"film": "amorphous SiO₂", "gas": "H₂O", "method": "Plane-wave PAW DFT in VASP 6.6.1, at Γ, in fixed periodic cells with one neutral molecule or atom of the gas. The learned potential PET-MAD-S 1.6, with D3, proposed the sites and paths, and chose the optimiser's steps. Any structure here was then relaxed on r²SCAN+rVV10's own forces, with a cutoff of 400 eV and VASP's standard PAW datasets for most non-metals. Those settings also gave the vibrations, and leave multiple bonds such as N₂'s about 1% too long. Energies are single points at those structures, with more accurate datasets and a cutoff of 600 eV, in r²SCAN+rVV10, rev-vdW-DF2, PBE0-D3(BJ) and r²SCAN. The last lacks long-range dispersion, and any of them may prefer another site or path than the first's. Spin is assumed to be absent. Energies have no zero-point or thermal term, unless they say so.", "cells": "The film is modelled by 6 periodic cells, with no surface, which were chosen from 12 for a low energy, a wide gap and few dangling bonds. First the learned potential PET-MAD-S 1.6 quenched them from the melt at a median of about 80 K/ps, with springs to keep hot anions from pairing. r²SCAN, in an earlier build of our DFT code, then aged each by keeping whichever of over 100 local disturbances lowered it, and r²SCAN+rVV10 relaxed it to zero stress. This case tried 5 of them, with their atoms relaxed again in VASP.", "check_against_measurements": "This case has no verdict of its own. r²SCAN+rVV10's medians, with zero-point energy, were compared with measurements by marks that were set beforehand. For He, Ne, H₂, O₂, Ar and N₂ in plain, melt-quenched amorphous SiO₂ they're 0.07 eV from silica glass's heats of solution on average, and five bind too strongly. That passes the mark of 0.1 eV, but is 64% of their mean size, so it shows little more than that they're small. SiO₂ of ordinary density that was built by bond switching does the same.", "known_errors": "These are in r²SCAN+rVV10, with percentages of the values' mean size. A case's cells scatter by 0.12 eV (33%) on average, as a standard deviation, so a median of five is itself rough. In cells of 22 films, nearly all of light elements, eight k-points, relaxing at the final settings, or single points in a second code (our DFT code) each moved the value by at most 0.006 eV (under 2%) on average, as did eight copies of the cell with one molecule, in the learned potential. A harder search from another seed found a site more than 0.05 eV lower in 1 of 30 cells, by 0.38 eV (57% of that one).", "film_alone": {"atoms_in_a_cell": {"O": 72, "Si": 36}, "density_g_per_cm3": 2.27, "median_gap_at_Γ_eV": {"r²SCAN+rVV10": 6.23, "rev-vdW-DF2": 5.43, "PBE0-D3(BJ)": 8.24, "r²SCAN": 6.36}}, "definitions": "A cell's energy of solution is that of moving one molecule or atom from the vacuum to the lowest site found in that cell, and is negative where it binds. The gas has to stay whole, with no new covalent bond, though it may bind to a metal's ion, and H₂O, NH₃, HF and H₂ to any cation. The potential relaxed it from dozens of starts in each cell, and r²SCAN+rVV10 from the lowest few of those. A real film also has rare sites that cells so small lack, which could hold the first of a gas more tightly. The gas's vibrations are harmonic, with the film held. One whose force constant is negative or under 0.05 eV/Å² is listed as soft, and is raised to that wherever it's used. The film's strain energy is that of its atoms as they stand, with the gas taken away, minus the relaxed film's. Two of the film's atoms count as bonded up to 0.33 Å beyond their covalent radii's sum, but not a metal to a metal, Si or Ge, nor two cations that only share an edge. A bond is listed as broken or made only if their distance also changes by more than 0.5 Å.", "cells_with_a_value": 5, "free_gas_in_r²SCAN+rVV10": {"bonds_Å": [0.964, 0.965], "wavenumbers_per_cm": [1610, 3790, 3910]}, "median_energy_of_solution_eV": {"r²SCAN+rVV10": -0.53, "rev-vdW-DF2": -0.39, "PBE0-D3(BJ)": -0.43, "r²SCAN": -0.32}, "methods_with_dispersion_agree": {"on_the_sign": true, "spread_eV": 0.14, "as_a_percent_of_r²SCAN+rVV10's": 26}, "r²SCAN+rVV10's_median_with_the_gas's_zero-point_energy_eV": -0.42, "by_cell": {"cell 1": {"energy_above_the_free_gas_eV": {"r²SCAN+rVV10": -0.49, "rev-vdW-DF2": -0.36, "PBE0-D3(BJ)": -0.39, "r²SCAN": -0.3}, "r²SCAN+rVV10": {"zero-point_energy_above_the_free_gas's_eV": 0.07, "gas's_wavenumbers_per_cm": [70, 130, 190, 270, 330, 340, 1600, 3740, 3850], "gas's_bonds_Å": [0.967, 0.968], "nearest_contacts_Å": "H···O 2.06, H···O 2.30, H···O 2.55, H···O 2.61, H···Si 2.89, H···Si 2.94", "gas's_Bader_charge": -0.01, "from_its_centre_to_the_untouched_film's_nearest_atom_Å": 2.69, "film's_largest_move_Å": "O 0.17", "film's_strain_energy_eV": 0.05, "film's_bonds_changed": "none", "gas's_atoms_from_its_centre_Å": "O 0.01 0.04 -0.05; H 0.64 -0.04 0.67; H -0.74 -0.54 0.17", "film's_atoms_within_4_Å_of_that_centre": "O -2.55 -0.91 -0.73; O 2.58 1.10 -0.52; O -1.40 0.29 -2.76; Si 1.87 2.01 -1.65; O 2.53 0.22 1.97; O 1.96 -2.20 1.30; Si -2.68 0.32 -1.80; O 0.84 3.00 -0.92; O 1.13 1.20 -2.80; O 0.79 -3.01 -1.02; Si 0.09 0.13 -3.36; O -2.76 1.71 -0.97; O 0.74 -1.32 -3.06; Si 3.31 1.16 0.91; Si 2.07 -3.13 -0.03; Si 0.47 -2.83 -2.60; O -2.85 -2.17 1.57; Si 2.87 -1.34 2.32; Si -3.46 -1.97 0.09"}}, "cell 2": {"energy_above_the_free_gas_eV": {"r²SCAN+rVV10": -0.51, "rev-vdW-DF2": -0.39, "PBE0-D3(BJ)": -0.37, "r²SCAN": -0.29}, "r²SCAN+rVV10": {"zero-point_energy_above_the_free_gas's_eV": 0.09, "gas's_wavenumbers_per_cm": [110, 130, 220, 370, 410, 440, 1630, 3710, 3810], "gas's_bonds_Å": [0.968, 0.97], "nearest_contacts_Å": "H···O 1.89, H···O 2.23, H···O 2.44, H···O 2.68, H···O 2.68, H···O 2.69", "gas's_Bader_charge": -0.01, "from_its_centre_to_the_untouched_film's_nearest_atom_Å": 2.75, "film's_largest_move_Å": "O 0.14", "film's_strain_energy_eV": 0.1, "film's_bonds_changed": "none", "gas's_atoms_from_its_centre_Å": "O -0.04 0.01 -0.05; H 0.07 -0.81 0.44; H 0.54 0.65 0.40", "film's_atoms_within_4_Å_of_that_centre": "O 1.18 2.15 1.34; O -1.95 -0.23 2.11; O -2.87 -0.26 -0.41; Si -2.75 0.59 0.95; O -1.61 -2.54 0.06; O 1.44 -2.27 -1.36; O 0.14 2.88 -1.04; O 1.31 -0.16 -2.86; O 0.31 -2.58 1.78; O -2.27 2.10 0.66; Si 2.32 -1.10 -2.06; O 3.17 -0.30 -0.94; O -0.77 1.34 -3.08; Si 0.83 3.40 0.33; Si -2.97 -1.87 -0.48; Si -0.06 0.02 -3.69; Si -0.86 2.75 -2.31; Si -0.65 -3.54 0.85; Si 1.84 1.84 2.81; O -1.17 -1.13 -3.51; O 2.89 0.60 2.67"}}, "cell 3": {"energy_above_the_free_gas_eV": {"r²SCAN+rVV10": -0.54, "rev-vdW-DF2": -0.43, "PBE0-D3(BJ)": -0.45, "r²SCAN": -0.35}, "r²SCAN+rVV10": {"zero-point_energy_above_the_free_gas's_eV": 0.06, "gas's_wavenumbers_per_cm": [80, 120, 130, 230, 250, 330, 1600, 3750, 3860], "gas's_bonds_Å": [0.967, 0.969], "nearest_contacts_Å": "H···O 2.39, H···O 2.68, H···O 3.01, H···Si 3.03, O···O 3.09, O···O 3.11", "gas's_Bader_charge": 0.0, "from_its_centre_to_the_untouched_film's_nearest_atom_Å": 2.82, "film's_largest_move_Å": "O 0.31", "film's_strain_energy_eV": 0.05, "film's_bonds_changed": "none", "gas's_atoms_from_its_centre_Å": "O -0.02 0.03 -0.06; H 0.08 0.48 0.79; H 0.27 -0.88 0.10", "film's_atoms_within_4_Å_of_that_centre": "O -0.71 2.77 -0.37; O -1.83 0.82 2.18; O 2.89 -0.06 -1.14; O -2.83 1.28 -0.29; Si -2.94 0.42 1.04; O 1.04 0.76 -2.88; O -2.90 -1.17 0.67; Si -1.97 2.21 -1.25; O 1.92 2.40 -0.99; O -0.78 -1.09 -2.94; Si 2.30 1.18 -1.99; O -1.53 1.38 -2.54; Si -0.48 0.45 -3.31; Si 0.65 3.40 -0.99; O -1.47 -2.23 2.57"}}, "cell 4": {"energy_above_the_free_gas_eV": {"r²SCAN+rVV10": -0.53, "rev-vdW-DF2": -0.38, "PBE0-D3(BJ)": -0.43, "r²SCAN": -0.32}, "r²SCAN+rVV10": {"zero-point_energy_above_the_free_gas's_eV": 0.15, "gas's_wavenumbers_per_cm": [220, 310, 470, 470, 680, 1000, 1560, 3340, 3650], "gas's_bonds_Å": [0.974, 0.987], "nearest_contacts_Å": "H···O 1.65, O···Si 1.87, H···O 2.11, O···O 2.37, O···O 2.45, O···O 2.45", "gas's_Bader_charge": -0.01, "from_its_centre_to_the_untouched_film's_nearest_atom_Å": 1.93, "film's_largest_move_Å": "O 0.50", "film's_strain_energy_eV": 1.19, "film's_bonds_changed": "none", "gas's_atoms_from_its_centre_Å": "O -0.02 0.04 -0.04; H -0.30 -0.89 0.09; H 0.67 0.32 0.59", "film's_atoms_within_4_Å_of_that_centre": "Si 0.22 0.69 -1.78; O -1.08 -0.31 -2.13; O 1.77 0.11 -1.70; O 0.15 2.23 -1.12; O 1.38 1.25 1.77; O -1.16 0.65 2.40; O -1.78 -2.25 -0.56; Si 0.29 1.06 2.96; Si -2.25 -1.38 -1.86; O -3.17 -0.17 0.98; Si -2.68 0.99 2.00; O -0.23 -2.24 2.70; O 0.39 1.17 -3.39; O 3.32 -1.23 0.74; O -2.75 2.40 1.17; Si 2.91 1.81 1.95; O 0.88 -0.17 3.84"}}, "cell 5": {"energy_above_the_free_gas_eV": {"r²SCAN+rVV10": -0.58, "rev-vdW-DF2": -0.5, "PBE0-D3(BJ)": -0.49, "r²SCAN": -0.4}, "r²SCAN+rVV10": {"zero-point_energy_above_the_free_gas's_eV": 0.07, "gas's_wavenumbers_per_cm": [60, 100, 140, 270, 320, 380, 1610, 3720, 3830], "gas's_bonds_Å": [0.969, 0.969], "nearest_contacts_Å": "H···O 2.23, H···O 2.47, H···O 2.64, H···O 2.94, O···O 3.06, O···O 3.07", "gas's_Bader_charge": 0.0, "from_its_centre_to_the_untouched_film's_nearest_atom_Å": 2.94, "film's_largest_move_Å": "O 0.10", "film's_strain_energy_eV": 0.05, "film's_bonds_changed": "none", "gas's_atoms_from_its_centre_Å": "O 0.05 0.02 0.03; H -0.74 -0.28 0.49; H -0.12 -0.12 -0.92", "film's_atoms_within_4_Å_of_that_centre": "O 0.31 -0.81 2.85; O -0.44 0.57 -3.02; O 2.95 -0.45 -0.87; O 1.57 1.65 2.13; Si 1.65 0.11 2.71; O 2.64 -0.74 1.77; O -2.07 -1.34 2.28; O 1.88 1.46 -2.40; O -1.62 2.71 -1.21; Si 3.04 1.07 -1.37; Si 3.21 -1.38 0.42; O 2.89 2.07 -0.13; O -2.90 0.58 -2.04; O 0.47 -3.22 -1.59; Si 2.18 2.78 1.12; Si -3.01 1.90 -1.13; O -3.43 1.60 0.40; O 2.59 -2.81 0.03; Si 0.65 1.73 -3.38; Si -0.88 -1.80 3.30; Si -2.01 0.52 -3.40"}}}, "run_times": ["r²SCAN+rVV10 relaxation and vibrations of the free gas, in VASP (3 atoms): 507 s on 16 vCPUs (Intel Xeon).", "single points in r²SCAN+rVV10, then rev-vdW-DF2, then r²SCAN, then PBE0-D3(BJ), in VASP, 16 runs (3 to 111 atoms): 158 to 1,739 s each on 16 vCPUs (AMD EPYC, Intel Xeon).", "r²SCAN+rVV10 relaxation of the film alone, in VASP, 8 runs (108 atoms): 171 to 3,598 s each on 16 vCPUs (AMD EPYC, Intel Xeon).", "the search for sites and paths with the learned potential PET-MAD-S 1.6, 5 runs (111 atoms): 4,381 to 9,661 s each on 16 vCPUs (AMD EPYC).", "r²SCAN+rVV10 relaxation of the gas at a site, in VASP, 20 runs (111 atoms): 132 to 424 s each on 16 vCPUs (AMD EPYC, Intel Xeon).", "r²SCAN+rVV10 search for the saddle at a top, in VASP, 49 runs (111 atoms): 291 to 8,094 s each on 16 vCPUs (AMD EPYC, Intel Xeon).", "r²SCAN+rVV10 relaxations from both sides of the highest top, in VASP, 6 runs (111 atoms): 911 to 1,992 s each on 16 vCPUs (AMD EPYC, Intel Xeon).", "single points in r²SCAN+rVV10, in VASP, 10 runs (108 atoms): 236 to 355 s each on 16 vCPUs (AMD EPYC).", "r²SCAN+rVV10 vibrations of the gas in the held film, in VASP, 10 runs (111 atoms): 918 to 1,435 s each on 16 vCPUs (AMD EPYC, Intel Xeon)."]}